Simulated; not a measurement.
{"formula": "BiTeCl", "space_group": "P6_3mc", "property": "relaxed structure and ground state", "method": {"name": "PBEsol", "program": "dft", "in_general": "The crystal is relaxed with density functional theory in a plane-wave PAW code, using PBEsol, a GGA functional, with spin. DFT starts from a learned potential's guess (PET-MAD or PET-OMat) where that lies near the starting structure, and from the starting structure too where the guess goes far. A few collinear magnetic orders are tried wherever a moment survives, and the relaxation keeps the starting symmetry unless such an order lowers it. All this is at 0 K, for perfectly ordered crystals, without zero-point energy, spin–orbit coupling, a Hubbard U or long-range dispersion forces.", "caveats": ["Spin–orbit coupling, which is left out, may narrow or close this gap. In our tests on 266 insulators with bismuth, pooled over methods from PBE and r²SCAN to hybrids and G₀W₀, it took 0.45 eV off the gap in the median, and up to 1.7."]}, "structure": {"cell": {"a": 4.229, "c": 12.697}, "sites": [["Bi", "2b", "1/3", "2/3", 0], ["Te", "2b", "1/3", "2/3", 0.3619], ["Cl", "2a", 0, 0, 0.1303]], "relaxed_in": "PBEsol", "starting_structure": "a calculated one from the Materials Project", "before_relaxation": {"space_group": "P6_3mc", "cell": {"a": 4.284, "c": 13.09}, "sites": [["Bi", "2b", "1/3", "2/3", 0], ["Te", "2b", "1/3", "2/3", 0.3668], ["Cl", "2a", 0, 0, 0.126]]}}, "values": {"volume_Å3_per_atom": 32.77, "density_g_per_cm3": 6.28, "formation_energy_eV_per_atom": -0.603, "band_gap_eV": 1.23, "least_direct_gap_eV": 1.27, "magnetic_order": "none"}, "notes_on_the_results": {"notes": ["Relaxed BiTeCl: space group P6_3mc, 6 atoms in the primitive cell, 32.77 Å³ per atom, 6.28 g/cm³", "Neighbours: Bi has 3 Cl at 2.95 Å and 3 Te at 3.01 Å. Te has 3 Bi at 3.01 Å. Cl has 3 Bi at 2.95 Å.", "The strongest bonds, judged by their lengths, form layers, and the shortest contact between those is Te–Cl at 3.82 Å.", "Formation energy: −0.603 eV per atom, from rhombohedral Bi (space group R-3m), trigonal Te (space group P3_121) and Cl₂ molecules.", "Magnetism: no moments survive from a start with parallel spins.", "Band gap (PBEsol): 1.23 eV, indirect, from a point near k = (0.04, 0.02, 0) to Γ. At their nearest, the two edges' k-points lie 0.09 Å⁻¹ apart. The least direct gap is 1.27 eV, at Γ. Spin–orbit coupling, which is left out, may narrow or close this gap. In our tests on 266 insulators with bismuth, pooled over methods from PBE and r²SCAN to hybrids and G₀W₀, it took 0.45 eV off the gap in the median, and up to 1.7. Here k is in the reciprocal axes of the conventional cell."]}, "run_times": {"this_calculation": ["PBEsol single point (6 atoms, 54 k-points, spin-polarised): 6 s on 4 vCPUs (AMD EPYC).", "PBEsol relaxation, 2 runs (6 atoms): 11 s (54 k-points, 8 steps) and 34 s (243 k-points, 6 steps) on 4 vCPUs (AMD EPYC).", "PBEsol single point with band energies, 4 runs (6 atoms, 72 k-points): from 4 s (bands at 4 k-points) to 13 s (bands at 14 k-points) on 4 vCPUs (AMD EPYC), summing to 28 s.", "Together these used 5.3 vCPU-minutes."]}}